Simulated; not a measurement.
{"formula": "SrY4S6", "space_group": "Cmcm", "property": "optical response and colour of a metal", "method": {"name": "r²SCAN", "program": "dft", "known_error": "In our tests on 21 metals, its reflectance near 633 nm missed the measured one by 4 percentage points in the median, but by 19 to 28 in copper, TiN and AuAl₂, and in an earlier test by 38 in VN."}, "notes": ["The spectrum is that of independent particles, without local fields or spin–orbit coupling. The free electrons' damping isn't calculated, but taken as 0.1 eV. The transitions between bands are smeared by 0.1 eV, and their lifetimes, which would smooth peaks and dips, are left out.", "A reflectance is a flat surface's at normal incidence, and the colour is that of its mirror reflection in daylight. They and ε are means over polarisations. The film is free-standing and has that mean ε, and the sunlight is AM1.5G. The sphere is far smaller than the wavelength, and a value for a range is a mean over photon energy. The dip is the lowest clear local minimum from 390 to 750 nm, and its place is only rough.", "The lowest plasmon is taken as the first energy at which ε₁ rises through zero with an ε₂ under 2, or under 5 if that zero is sharp. The strongest peak of energy loss can lie far higher."], "structure": {"cell": {"a": 3.938, "b": 12.959, "c": 20.168}, "sites": [["Sr", "4c", 0, 0.1577, 0.25], ["Y", "8f", 0, 0.0946, 0.6291], ["Y", "8f", 0, 0.3629, 0.5406], ["S", "4a", 0, 0, 0], ["S", "4c", 0, 0.8239, 0.25], ["S", "8f", 0, 0.2705, 0.0853], ["S", "8f", 0, 0.4573, 0.6604]], "relaxed_in": "r²SCAN", "starting_structure": "a calculated one from the Alexandria database"}, "values": {"unscreened_plasma_energy_of_free_electrons_eV": 2.77, "least_unscreened_plasma_energy_over_polarisations_eV": 0.61, "polarisation_of_plasmon_and_onset": "along a", "lowest_plasmon_eV": 1.71, "interband_onset_eV": null, "width_of_clear_window_above_plasmon_eV": 1.35, "reflectance_percent": {"450 nm": 13, "550 nm": 14, "633 nm": 20, "650 nm": 20}, "permittivity_at_633_nm": {"ε1": -0.45, "ε2": 4.7}, "dip_in_reflectance": {"wavelength_nm": 520, "reflectance_percent": 7}, "interband_ε2": {"0.5 eV": 5.5, "0.75 eV": 3.7, "1 eV": 5.0, "1.25 eV": 5.2, "1.5 eV": 2.7, "2 eV": 3.7, "3 eV": 0.95, "5 eV": 6.8}, "plasmonic_quality_−ε1/ε2_at_633_nm": 0.1, "colour_CIELAB": {"L*": 45, "a*": 16, "b*": 3, "C*": 17}, "sunlight_absorbed_by_an_opaque_piece_percent": 62, "daylight_through_a_10_nm_film_percent": 85, "width_of_hyperbolic_range_eV": 1.38, "absorption_of_a_small_sphere_in_water_um2_per_um3": {"400 to 700 nm": 7.7, "700 to 1350 nm": 23}, "mean_interband_ε2_from_800_to_2500_nm": 4.3}, "ground_state": {"method": "r²SCAN", "program": "dft", "energy_above_hull_meV_per_atom": 21, "magnetic_order": "none"}, "notes_on_the_results": {"notes": ["The free electrons' plasma energy is 2.77 eV (3.5 along a, 3.3 along b and 0.6 along c). The plasmon is given for light polarised along a, where the crystal conducts best. With the transitions between bands, the lowest plasmon lies at 1.71 eV, where that polarisation's ε₁ rises through zero and ε₂, with the free electrons' part, is 0.76. By axis, the lowest plasmons are: 1.71 eV along a, 1.75 eV along b and 2.29 eV (a zero at 0.13 eV is too damped) along c.", "Up to 8 eV, the mean ε₂ of the transitions between bands has local peaks of 7.0 at 1.1 eV and 6.9 at 1.8 eV. For light polarised along a, the ε₂ of the transitions between bands is already over 1 at 0.3 eV, the lowest energy that is looked at, so no onset is given. But it falls under 1 higher up. Counting only energies below 5 eV, it stays there longest from 0.88 eV, and that stretch ends at 3.06 eV. It stays under 1 from the plasmon up to 3.06 eV, which is a clear window of 1.35 eV.", "At 633 nm, by axis, ε is 1.4 + 0.68i along a, 0.96 + 1.0i along b and −3.7 + 12i along c. Depending on the polarisation, it reflects 3% along a, 5% along b and 53% along c, a contrast of 50 points.", "Between 0.5 and 5 eV, a small sphere of it in water absorbs with its most prominent peak at 1.52 eV, where its cross-section for each volume is 71 μm² per μm³ and ε is −3.5 + 0.91i for the polarisation that absorbs most. The sphere's plasmon needs ε₁ near −3.5 and a small ε₂.", "From 0.3 eV, the lowest energy that is looked at, to 1.68 eV the crystal is hyperbolic: ε₁ is negative for one polarisation and positive for another, and in both larger in size than ε₂. The loss matters least at 0.72 eV, where ε is −29 + 5.0i along a, −16 + 10i along b and 13 + 2.2i along c. Its upper end is set by the negative ε₁, and just beyond it ε is −0.67 + 0.76i along b."]}, "run_times": {"this_property": ["r²SCAN single point with independent-particle optics (22 atoms, 160 k-points, 286 bands, k·p interpolation between the k-points): 2.3 min on 16 vCPUs (AMD EPYC)."]}}